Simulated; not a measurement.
{"formula": "Tb2Ru2O7", "space_group": "Fd-3m", "property": "Raman spectrum", "method": {"name": "harmonic modes at Γ, from force constants by displacements in r²SCAN", "program": "Our DFT code, with our own scripts for the modes and their symmetries", "known_error": "In our tests on 11 magnets with a gap, ten of them with a U, half of 62 measured Raman lines were met within 1.2%, and nine in ten within 3.8%."}, "notes": ["Only a few kinds of bond are examined in naming a mode's motion, so it may also stretch others.", "The magnetic order has less symmetry than the atoms, and the modes are averaged over its domains, so any splitting that it causes is left out.", "Scattering by magnons is left out.", "Our tests of these vibrations against measurement had no crystal with a partly filled 4f shell in the core.", "The remaining notes are on the crystal's structure and ground state.", "Tb is calculated as trivalent, with its 4f electrons held in the core, so their moment and levels are left out. Its PAW file is pslibrary's, regenerated with an added f projector that was set by agreement with VASP.", "Tb's filled 4f level can really lie above the anions' bands, and narrow the gap greatly.", "r²SCAN can choose the wrong magnetic order, or give one to a crystal that really has none."], "caution": "The crystal's structure or ground state is in some doubt; see the notes after the results.", "structure": {"origin_choice": 2, "cell": {"a": 10.173}, "sites": [["Tb", "16c", 0, 0, 0], ["Ru", "16d", 0.5, 0.5, 0.5], ["O", "8a", 0.125, 0.125, 0.125], ["O", "48f", 0.4143, 0.125, 0.125]], "relaxed_in": "r²SCAN", "starting_structure": "a calculated one from the Materials Project"}, "values": {"lines_allowed_by_symmetry": 6, "strongest_line_cm-1": null, "strongest_line_percent_of_area": null, "strongest_line_efficiency_1e-9_per_cm_per_sr": null, "total_efficiency_1e-9_per_cm_per_sr": null, "lines": [{"frequency_cm-1": 337, "symmetry": "T2g", "kinetic_energy_and_motion": "O 100%"}, {"frequency_cm-1": 370, "symmetry": "Eg", "kinetic_energy_and_motion": "O 100%"}, {"frequency_cm-1": 424, "symmetry": "T2g", "kinetic_energy_and_motion": "O 100%"}, {"frequency_cm-1": 514, "symmetry": "A1g", "kinetic_energy_and_motion": "O 100%"}, {"frequency_cm-1": 578, "symmetry": "T2g", "kinetic_energy_and_motion": "O 100%"}, {"frequency_cm-1": 691, "symmetry": "T2g", "kinetic_energy_and_motion": "O 100%; stretches Ru–O"}], "optical_modes_by_where_symmetry_allows_them": {"Raman": "A1g + Eg + 4T2g", "infrared": "7T1u", "neither Raman nor infrared": "3A2u + 3Eu + 2T1g + 4T2u"}}, "ground_state": {"method": "r²SCAN", "program": "our DFT code", "energy_above_hull_meV_per_atom": 0, "magnetic_order_without_4f_moments": "antiferromagnetic", "kind_of_order_is_decided_in_this_method": false}, "notes_on_the_results": {"notes": ["The lines' areas aren't calculated. Our DFT code gives a magnet's only in a GGA, and in PBEsol without a U this one has no gap, or almost none.", "A separate calculation of its harmonic spectrum, by frozen waves, found no imaginary mode at its own wavevectors.", "The remaining notes are on the crystal's structure and ground state.", "The magnetic order is undecided, since the states that were compared may fill their orbitals differently.", "In its magnetic order, a distortion shifts atoms by up to 0.02 Å, which is averaged out in the structure that is given.", "Without a U, the gap in r²SCAN of a compound with moments on an open d shell can be several times too narrow.", "The ground state leaves out spin–orbit coupling, which is strong on Ru, and can change or remove the moments, and with them the order and any gap."]}, "run_times": {"this_property": ["Our DFT code, r²SCAN finite-difference Γ-point phonons with their ground state (44 atoms, 72 k-points, spin-polarised): 87 min on 16 vCPUs (Intel Xeon).", "Our DFT code, PBEsol single point (44 atoms, 36 k-points, spin-polarised): 85 s on 4 vCPUs (Intel Xeon).", "Together these used 23 vCPU-hours."]}}